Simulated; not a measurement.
{"formula": "Ti3CSe3", "space_group": "P2_1/m", "property": "Bader charges", "method": {"name": "r²SCAN, with Bader's analysis of the density", "program": "our DFT code", "known_error": "In our tests on over 100 crystals, our DFT code's and VASP's mean charges of an element differed by 0.01 e in the median, and by about 0.3 e at most, in perchlorates, where our DFT code's match a calculation with all the electrons."}, "notes": ["Sites are numbered by element in the order of the structure's list, and are given only where an element's atoms differ by 0.05 e or more.", "A Bader charge is not an oxidation state: in a salt it's usually smaller, and in an alloy it also counts how the atoms share the space.", "Our own script averages the atoms' charges, and gives any maximum of the density on a bond between two like atoms of a non-metal or metalloid to those atoms.", "Electrons between the atoms, as in an electride, count as an atom's unless the density has a maximum there."], "values": {"mean_charges_e": {"Ti": 1.64, "C": -2.07, "Se": -0.95}, "charges_of_unlike_sites_e": {"Se1": -0.94, "Se2": -1.05, "Se3": -0.87}, "mean_basin_volumes_Å3": {"Ti": 9.4, "C": 14.7, "Se": 25.7}}, "structure": {"cell": {"a": 7.152, "b": 3.372, "c": 9.93, "beta": 91.09}, "sites": [["Ti", "2e", 0.0948, 0.25, 0.3961], ["Ti", "2e", 0.114, 0.25, 0.8294], ["Ti", "2e", 0.6925, 0.25, 0.3818], ["C", "2e", 0.1145, 0.25, 0.6174], ["Se", "2e", 0.1369, 0.25, 0.1307], ["Se", "2e", 0.6224, 0.25, 0.6254], ["Se", "2e", 0.6304, 0.25, 0.1335]], "relaxed_in": "r²SCAN", "starting_structure": "a calculated one from the Alexandria database"}, "ground_state": {"method": "r²SCAN", "program": "our DFT code", "energy_above_hull_meV_per_atom": 32, "magnetic_order": "none"}, "run_times": {"this_property": ["Our DFT code, r²SCAN single point with Bader charges (14 atoms, 400 k-points): 23 s on 16 vCPUs (AMD EPYC)."]}}